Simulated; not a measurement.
{"formula": "Ba3Ag3Au2", "space_group": "Cmcm", "property": "relaxed structure and formation energy", "method": {"name": "r²SCAN", "program": "dft", "known_error": "On alloys and other crystals with few anions or none in our tests, it missed measured formation enthalpies by 0.05 eV per atom and volumes by 1.5% on average. Its competing phases and elements may have used any of our builds. Put on one zero, their energies agreed within 0.13 meV per atom in nine of ten, but about one magnetic run in fifty ended in another state."}, "notes": ["A learned potential took the relaxation's first steps, and DFT finished it. No distortion of lower symmetry was looked for, except any that an order of spins or orbitals brings, so the crystal may be unstable against one.", "The values with spin–orbit coupling rest on a further run, with no atom moved. All the others leave it out.", "The hull is built from a list of measured and predicted phases of these elements, in the same method. Most of those were relaxed by a learned potential and then loosely by DFT, which in a few left the potential's cell as it was.", "In our tests the cohesive energies of 22 transition metals missed by 0.4 eV per atom on average, and a compound carries its elements' errors in proportion.", "The states at the Fermi level are averaged over about 0.1 eV.", "A label such as Ba1 counts that element's sites, in the structure's order.", "The formation energy is relative to bcc Ba, fcc Ag and fcc Au.", "Our list of phases has no other structure of this formula, so none was compared."], "values": {"formation_energy_eV_per_atom": -0.509, "energy_above_hull_meV_per_atom": 16, "cohesive_energy_eV_per_atom": 3.2, "band_gap_eV": 0.0, "states_at_fermi_level_per_eV_per_atom": 0.45, "unenhanced_sommerfeld_coefficient_mJ_per_K2_per_mol_of_atoms": 1.06, "density_g_per_cm3": 7.57, "volume_Å3_per_atom": 30.96, "magnetic_order": "none", "formation_energy_with_spin_orbit_eV_per_atom": -0.504, "band_gap_with_spin_orbit_eV": 0.0, "states_at_fermi_level_with_spin_orbit_per_eV_per_atom": 0.46, "dimensions_of_bonding": 3, "is_polar": false, "nearest_neighbours_Å": {"Ag–Ag": 2.75, "Ag–Au": 2.81, "Ba–Au": 3.43}, "neighbours": {"Ba1": "4 Au at 3.43 Å and 5 Ag (2 at 3.43, 2 at 3.45 and 1 at 3.51 Å)", "Ba2": "4 Au (2 at 3.45, 1 at 3.57 and 1 at 3.59 Å) and 7 Ag at 3.45 to 3.74 Å", "Ag1": "2 Au at 2.87 Å (108° apart) and 7 Ba (2 at 3.45, 1 at 3.51 and 4 at 3.74 Å)", "Ag2": "1 Ag at 2.75 Å, 2 Au at 2.81 Å and 6 Ba at 3.43 to 3.56 Å", "Au": "3 Ag (2 at 2.81 and 1 at 2.87 Å) and 6 Ba at 3.43 to 3.59 Å"}, "lowest_mixture_of_other_formulas": [{"formula": "Ba3Ag4Au2", "space_group": "C2/m", "share_of_atoms": 0.562, "formation_energy_eV_per_atom": -0.485, "structure_is_from": "Alexandria"}, {"formula": "BaAu", "space_group": "Pnma", "share_of_atoms": 0.25, "formation_energy_eV_per_atom": -0.789, "structure_is_from": "the Materials Project"}, {"formula": "BaAg2", "space_group": "P6/mmm", "share_of_atoms": 0.188, "formation_energy_eV_per_atom": -0.291, "structure_is_from": "the Materials Project"}], "energy_above_that_mixture_meV_per_atom": 16}, "structure": {"cell": {"a": 4.779, "b": 11.993, "c": 17.289}, "sites": [["Ba", "4c", 0, 0.1027, 0.25], ["Ba", "8f", 0, 0.374, 0.0899], ["Ag", "4c", 0, 0.81, 0.25], ["Ag", "8f", 0, 0.087, 0.0519], ["Au", "8f", 0, 0.3305, 0.6155]], "relaxed_in": "r²SCAN", "before_relaxation": {"source": "a calculated one from the Alexandria database", "space_group": "Cmcm", "cell": {"a": 4.832, "b": 12.119, "c": 17.455}, "sites": [["Ba", "4c", 0, 0.1042, 0.25], ["Ba", "8f", 0, 0.3741, 0.0894], ["Ag", "4c", 0, 0.8135, 0.25], ["Ag", "8f", 0, 0.0868, 0.0525], ["Au", "8f", 0, 0.3294, 0.6159]]}}, "notes_on_the_results": {"notes": ["The BaAg₂ in the mixture lies 7 meV per atom below a measured form, which is in space group Imma (COD 2009180).", "The relaxed crystal is itself among the listed phases, one from Alexandria.", "No lower state came from starting with parallel or opposed spins."]}, "run_times": {"relaxation_and_ground_state": ["The learned potential PET-MAD, first guess at the structure, which DFT may not use (16 atoms): 12 s on 4 vCPUs (AMD EPYC).", "r²SCAN single point, 8 runs (16 atoms): from 24 s to 2.3 min (both of those: 96 k-points, spin-polarised, light settings) on 4 vCPUs, summing to 7.7 min.", "r²SCAN single point (16 atoms, 216 k-points): 33 s on 16 vCPUs (Intel Xeon).", "r²SCAN single point, 2 runs (32 atoms, 48 k-points, spin-polarised, light settings): 4 to 5 s each on one H100 GPU.", "r²SCAN relaxation (16 atoms, 96 k-points, 4 steps): 51 s on 4 vCPUs (Intel Xeon 6975P-C).", "r²SCAN single point with band energies (16 atoms, 120 k-points, bands at 112 k-points): 61 s on 4 vCPUs (AMD EPYC 9R45).", "r²SCAN single point with density of states (16 atoms, 54 k-points, 432-point k-mesh for the density of states): 54 s on 4 vCPUs (Intel Xeon 6975P-C).", "r²SCAN+SOC single point with density of states (16 atoms, 54 k-points, 432-point k-mesh for the density of states): 6 s on one H100 GPU.", "Together these used 51 vCPU-minutes and 14 s of an H100."]}}